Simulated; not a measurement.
{"material": "amorphous SiO₂/largely crystalline HfO₂ with an oxide layer of 75% Ti and 25% Tb", "family": "dipole layers between amorphous silica and largely crystalline hafnia", "design": {"dopant": "Tb", "codopant": "Ti", "share": 75}, "added_cations_1e14_per_cm2": {"Tb": 1.81, "Ti": 5.44}, "method": "Learned potentials made this structure. NEP89 quenched the two films, and PET-MAD relaxed them, and then, with every mass set to 25 u, melted the middle of the stack at 5000 K, held it at 3200 K for 4.5 ps, cooled it to 1400 K in 9 ps and then to 100 K, and relaxed it. r²SCAN in our DFT code at 500 eV (PAW, Γ point, dipole correction) then relaxed it for up to 12 steps, towards 0.12 eV/Å. Atoms tagged 0 stayed where the potentials put them, and those tagged 2 moved as one body. The undoped stacks' and crystalline oxides' values were calculated beforehand in our DFT code, with the same PAW files. A threshold shift is the vacuum step of a blank, which is the same stack with a layer of HfO₂, less this stack's. The learned potential is poor for open 4f shells, so it melted Y in place of Tb, and only the DFT relaxation tells the two apart. There Tb is trivalent, with its 4f electrons held in the core, so their levels are left out of the gap.", "check_against_measurements": "This method missed its check: for six elements, differences between mean shifts were 0.32 V off, where 0.25 was allowed and predicting no change gives 0.44. That supports a large change's direction, and not its size. The other quantities are unchecked. No measured shift was compared for Tb. Measured with Ti alone, in other stacks: about +0.25 V for 1 nm of its oxide (Maeng et al., Applied Physics Letters 96, 082905, 2010).", "limits": "There is no silicon channel, gate metal or fixed charge, and the layer was put at the interface by hand. The potentials have no explicit long-range electrostatics. PET-MAD's energies favour large dipoles more than r²SCAN's do, so it probably exaggerates differences between layers. The slab's free faces can set its gap. The melt's height is fixed by an assumed volume for each oxide, which the added thickness mostly repeats.", "note": "This is one small glass. Its step scatters from glass to glass by 0.6 to 1.2 V, depending on the layer, so only the mean of many is a prediction. A state's shares are as our DFT code divides it among the atoms, and another division would give other shares.", "caution": "Some of these results are doubtful; see the notes after them.", "zero_of_the_shifts": "The blank only adds HfO₂ to HfO₂, which should shift nothing, yet its vacuum step lies 0.26 ± 0.05 V from that of the stack with no layer, for an unknown cause. So the zero of these shifts is unsure by about that much, and those from the blank were mostly more negative than the measured ones. This layer's mean shift is negative from the blank and positive from the stack with no layer, so the calculation doesn't show which way it moves a threshold.", "threshold_shift_of_all_cells_V": {"mean": -0.127, "standard_error": 0.06, "cells": 128, "mean_from_the_stack_with_no_layer": 0.138}, "r2SCAN": {"vacuum_step_hafnia_less_silica_eV": -2.475, "slab_gap_eV": 2.132, "highest_filled_state_shares": {"O": 0.95, "Si": 0.03, "Hf": 0.0, "Tb": 0.01, "Ti": 0.01}, "lowest_empty_state_shares": {"O": 0.24, "Si": 0.0, "Hf": 0.06, "Tb": 0.0, "Ti": 0.69}, "threshold_shift_V": 1.33, "largest_force_left_eV_per_angstrom": 0.095, "dopants": {"Tb": {"effective_coordination_number": 4.24, "oxygen_bond_angstrom": 2.235, "share_of_its_oxygens_on_Si": 0.5, "share_of_its_oxygens_on_Hf": 0.4}, "Ti": {"effective_coordination_number": 4.3, "oxygen_bond_angstrom": 1.865, "share_of_its_oxygens_on_Si": 0.42, "share_of_its_oxygens_on_Hf": 0.54}}, "Si_O_Si_bridges": 41, "oxygens_on_one_Si": 14, "O_O_bonds": 0}, "structure_from_the_learned_potentials": {"cell_angstrom": [10.5, 10.5, 29.0], "elements": "O O O O O O O O O Si O O Si Si O Si Si Si O O O O O O O Si O O O O O Si O O O O O O O O O O Si Si Si O Si O O O Si O O O Si Si O O Si Si Si O Si O Si Si O O Si O Si Si O Hf O O Hf Hf Hf O O Hf Hf O O O O Hf O O O O Hf Hf Hf Hf Hf O O O O Hf Hf O O O Hf O Hf O O O Hf Hf O O Hf O O Hf O Hf O O O Hf Hf O O O O O O Hf O O O O O O O O O O Tb Ti O Ti O Tb O O O O Ti O Ti O Ti O O O Ti O O O O", "tags": "01101110110101000101001000100111001000011100110111111101000100000100111121112212122111121122111111222112222212221121222222121221111122122212111111111111111111111111111", "positions_angstrom": [[2.528, 2.356, 7.804], [2.181, 1.822, 15.186], [9.276, 0.443, 10.482], [9.384, 2.866, 5.532], [4.885, 1.407, 13.157], [0.664, 4.126, 11.567], [7.662, 6.954, 11.985], [5.701, 1.542, 8.19], [4.835, 2.093, 10.639], [2.491, 8.698, 9.465], [9.777, 0.232, 5.801], [7.522, 9.776, 16.271], [1.121, 2.605, 8.578], [6.261, 0.616, 13.483], [4.651, 5.591, 5.262], [5.046, 5.304, 8.416], [5.757, 1.38, 6.577], [10.031, 9.679, 9.772], [10.267, 6.33, 7.617], [8.62, 4.317, 12.408], [6.161, 8.542, 7.919], [0.676, 4.146, 8.422], [3.556, 8.86, 13.65], [8.3, 8.687, 6.25], [2.06, 7.514, 8.402], [2.782, 2.344, 6.186], [3.286, 9.579, 16.156], [6.246, 7.569, 5.476], [6.214, 5.723, 7.384], [9.481, 8.418, 10.601], [1.182, 9.662, 9.7], [9.776, 4.952, 11.501], [2.756, 3.814, 5.498], [6.211, 10.37, 6.102], [7.389, 2.231, 10.104], [10.495, 1.789, 7.737], [9.468, 9.701, 8.256], [2.093, 6.323, 6.093], [4.251, 1.66, 5.964], [3.908, 9.477, 9.01], [1.303, 2.121, 10.115], [6.709, 10.298, 9.757], [6.706, 8.83, 6.422], [8.045, 3.649, 6.118], [2.46, 9.049, 14.801], [5.378, 3.982, 12.534], [3.29, 5.213, 6.08], [10.223, 6.421, 12.055], [7.29, 0.614, 12.238], [5.544, 8.382, 10.639], [4.528, 2.684, 12.138], [5.73, 4.008, 9.089], [4.984, 7.487, 15.484], [9.33, 8.544, 13.311], [1.117, 7.121, 7.131], [7.692, 0.741, 10.666], [1.428, 1.684, 5.537], [7.371, 4.934, 5.29], [9.78, 4.975, 8.383], [1.396, 2.708, 11.646], [6.162, 5.963, 5.779], [6.855, 2.518, 6.141], [9.676, 9.382, 6.685], [8.59, 4.231, 7.558], [10.389, 1.69, 6.105], [5.556, 9.255, 9.268], [3.717, 4.89, 7.611], [0.492, 8.458, 6.44], [5.025, 8.227, 14.003], [9.314, 5.143, 9.918], [5.901, 2.488, 9.494], [9.114, 7.603, 11.964], [3.456, 9.1, 23.738], [3.436, 4.3, 18.47], [6.833, 2.787, 19.705], [6.931, 5.482, 19.999], [1.707, 2.7, 23.308], [1.707, 7.949, 23.306], [10.198, 3.578, 17.408], [6.958, 6.659, 23.674], [1.226, 9.942, 14.44], [3.456, 5.285, 22.208], [5.207, 7.948, 23.306], [10.086, 8.365, 16.339], [4.849, 2.912, 17.804], [6.834, 5.07, 16.217], [10.272, 2.64, 19.276], [10.46, 0.035, 22.207], [3.595, 7.905, 19.296], [7.638, 7.308, 14.919], [10.454, 3.85, 23.732], [5.206, 9.415, 21.918], [1.691, 1.71, 19.637], [5.082, 1.534, 19.604], [5.396, 6.958, 19.672], [0.128, 9.65, 18.363], [6.821, 4.155, 18.145], [6.933, 0.264, 20.035], [10.458, 6.661, 23.674], [3.458, 1.41, 23.68], [1.707, 4.164, 21.916], [6.917, 9.495, 18.31], [3.61, 7.823, 17.209], [8.709, 9.419, 21.914], [1.709, 1.437, 21.726], [8.71, 6.69, 21.72], [8.707, 2.698, 23.301], [10.458, 9.102, 23.732], [8.526, 1.636, 19.566], [6.954, 3.848, 23.727], [5.204, 1.436, 21.72], [6.958, 1.409, 23.671], [8.736, 6.564, 19.511], [1.687, 6.899, 19.63], [5.207, 6.687, 21.723], [0.111, 5.34, 16.435], [5.205, 2.698, 23.301], [8.706, 4.167, 21.913], [8.712, 1.439, 21.718], [10.456, 5.284, 22.206], [1.709, 6.686, 21.723], [6.957, 0.032, 22.205], [0.082, 0.235, 20.091], [3.457, 3.851, 23.734], [3.283, 5.514, 20.109], [6.956, 5.284, 22.206], [3.457, 0.033, 22.212], [0.108, 5.608, 20.02], [10.262, 8.035, 19.513], [8.087, 2.484, 17.49], [1.612, 0.511, 17.984], [3.404, 0.398, 20.094], [1.71, 9.413, 21.914], [8.708, 7.951, 23.302], [7.032, 8.105, 19.877], [3.457, 6.659, 23.678], [10.457, 1.409, 23.678], [5.204, 4.165, 21.912], [3.407, 2.866, 19.894], [6.957, 9.1, 23.731], [5.564, 8.028, 17.764], [2.128, 7.501, 15.352], [7.993, 7.331, 17.714], [5.335, 0.279, 18.009], [3.382, 1.222, 16.778], [8.818, 8.84, 15.004], [2.922, 2.921, 12.14], [8.217, 1.083, 16.008], [5.134, 5.535, 18.169], [6.963, 5.346, 13.201], [6.015, 9.526, 13.877], [9.348, 0.199, 14.863], [6.922, 1.419, 14.779], [8.74, 4.815, 18.329], [0.649, 1.248, 14.508], [4.618, 6.163, 9.693], [6.737, 6.85, 16.408], [0.659, 1.785, 12.782], [0.813, 6.953, 16.522], [8.805, 0.085, 18.178], [5.15, 6.979, 12.959], [2.856, 7.941, 10.868], [4.444, 7.144, 11.18], [1.813, 3.201, 17.854], [1.576, 8.216, 17.88], [10.019, 2.26, 15.892], [2.388, 6.038, 17.685]]}, "structure_after_r2SCAN": {"cell_angstrom": [10.5, 10.5, 29.0], "elements": "O O O O O O O O O Si O O Si Si O Si Si Si O O O O O O O Si O O O O O Si O O O O O O O O O O Si Si Si O Si O O O Si O O O Si Si O O Si Si Si O Si O Si Si O O Si O Si Si O Hf O O Hf Hf Hf O O Hf Hf O O O O Hf O O O O Hf Hf Hf Hf Hf O O O O Hf Hf O O O Hf O Hf O O O Hf Hf O O Hf O O Hf O Hf O O O Hf Hf O O O O O O Hf O O O O O O O O O O Tb Ti O Ti O Tb O O O O Ti O Ti O Ti O O O Ti O O O O", "tags": "01101110110101000101001000100111001000011100110111111101000100000100111121112212122111121122111111222112222212221121222222121221111122122212111111111111111111111111111", "positions_angstrom": [[2.528, 2.356, 7.804], [2.029, 1.788, 14.967], [9.276, 0.404, 10.495], [9.384, 2.866, 5.532], [4.79, 1.26, 13.097], [0.738, 4.167, 11.552], [7.638, 6.838, 11.818], [5.701, 1.542, 8.19], [4.816, 2.028, 10.609], [2.482, 8.721, 9.428], [9.777, 0.232, 5.801], [7.367, 9.667, 16.064], [1.121, 2.605, 8.578], [6.201, 0.532, 13.393], [4.651, 5.591, 5.262], [5.046, 5.304, 8.416], [5.757, 1.38, 6.577], [10.039, 9.665, 9.753], [10.267, 6.33, 7.617], [8.687, 4.243, 12.406], [6.161, 8.542, 7.919], [0.676, 4.146, 8.422], [3.523, 8.806, 13.434], [8.3, 8.687, 6.25], [2.06, 7.514, 8.402], [2.782, 2.344, 6.186], [3.157, 9.498, 15.91], [6.246, 7.569, 5.476], [6.214, 5.723, 7.384], [9.51, 8.348, 10.505], [1.184, 9.692, 9.668], [9.809, 4.928, 11.493], [2.756, 3.814, 5.498], [6.211, 10.37, 6.102], [7.384, 2.228, 10.093], [10.495, 1.789, 7.737], [9.468, 9.701, 8.256], [2.093, 6.323, 6.093], [4.251, 1.66, 5.964], [3.9, 9.487, 8.97], [1.286, 2.106, 10.099], [6.729, 10.29, 9.71], [6.706, 8.83, 6.422], [8.045, 3.649, 6.118], [2.364, 8.982, 14.528], [5.35, 3.839, 12.541], [3.29, 5.213, 6.08], [10.205, 6.407, 12.071], [7.26, 0.59, 12.19], [5.501, 8.453, 10.655], [4.483, 2.571, 12.112], [5.692, 4.018, 9.142], [4.847, 7.415, 15.305], [9.182, 8.535, 13.149], [1.117, 7.121, 7.131], [7.694, 0.728, 10.626], [1.428, 1.684, 5.537], [7.371, 4.934, 5.29], [9.78, 4.975, 8.383], [1.368, 2.7, 11.609], [6.162, 5.963, 5.779], [6.855, 2.518, 6.141], [9.676, 9.382, 6.685], [8.59, 4.231, 7.558], [10.389, 1.69, 6.105], [5.546, 9.27, 9.247], [3.717, 4.89, 7.611], [0.492, 8.458, 6.44], [4.967, 8.158, 13.839], [9.332, 5.135, 9.924], [5.89, 2.484, 9.49], [9.063, 7.539, 11.833], [3.28, 9.03, 23.453], [3.271, 4.239, 18.188], [6.661, 2.73, 19.472], [6.744, 5.418, 19.724], [1.531, 2.629, 23.022], [1.532, 7.878, 23.02], [10.042, 3.544, 17.183], [6.783, 6.589, 23.389], [1.143, 9.884, 14.154], [3.28, 5.214, 21.922], [5.031, 7.877, 23.021], [9.945, 8.278, 16.11], [4.715, 2.864, 17.549], [6.704, 4.981, 15.971], [10.108, 2.583, 19.05], [10.285, -0.036, 21.922], [3.414, 7.818, 19.041], [7.493, 7.205, 14.709], [10.279, 3.78, 23.446], [5.03, 9.344, 21.633], [1.519, 1.647, 19.35], [4.923, 1.475, 19.332], [5.241, 6.902, 19.402], [-0.019, 9.582, 18.062], [6.644, 4.086, 17.895], [6.79, 0.198, 19.766], [10.282, 6.59, 23.389], [3.282, 1.34, 23.395], [1.532, 4.093, 21.631], [6.762, 9.423, 18.059], [3.457, 7.737, 16.959], [8.534, 9.348, 21.629], [1.533, 1.367, 21.441], [8.534, 6.619, 21.434], [8.531, 2.627, 23.015], [10.282, 9.032, 23.446], [8.355, 1.588, 19.3], [6.778, 3.778, 23.442], [5.028, 1.365, 21.435], [6.782, 1.338, 23.386], [8.572, 6.506, 19.248], [1.51, 6.824, 19.344], [5.031, 6.616, 21.437], [-0.06, 5.282, 16.178], [5.03, 2.628, 23.016], [8.531, 4.097, 21.627], [8.537, 1.368, 21.433], [10.281, 5.213, 21.92], [1.534, 6.616, 21.437], [6.782, -0.038, 21.92], [-0.074, 0.15, 19.801], [3.281, 3.781, 23.448], [3.1, 5.423, 19.826], [6.78, 5.214, 21.92], [3.281, -0.037, 21.926], [-0.053, 5.531, 19.735], [10.095, 7.968, 19.226], [7.941, 2.441, 17.294], [1.451, 0.45, 17.695], [3.245, 0.322, 19.803], [1.534, 9.342, 21.629], [8.533, 7.88, 23.017], [6.88, 8.04, 19.644], [3.281, 6.589, 23.392], [10.282, 1.339, 23.392], [5.029, 4.095, 21.626], [3.248, 2.788, 19.603], [6.782, 9.03, 23.446], [5.402, 7.989, 17.55], [2.014, 7.436, 15.062], [7.822, 7.268, 17.473], [5.217, 0.229, 17.744], [3.276, 1.145, 16.508], [8.644, 8.771, 14.821], [2.882, 2.805, 12.148], [8.135, 0.998, 15.89], [4.962, 5.501, 17.874], [6.951, 5.231, 13.111], [5.984, 9.433, 13.758], [9.259, 0.099, 14.758], [6.819, 1.339, 14.693], [8.565, 4.76, 18.089], [0.506, 1.179, 14.331], [4.616, 6.239, 9.629], [6.579, 6.758, 16.185], [0.5, 1.789, 12.652], [0.682, 6.876, 16.218], [8.663, 0.061, 17.878], [5.134, 6.888, 12.848], [2.815, 7.972, 10.839], [4.4, 7.176, 11.118], [1.627, 3.165, 17.619], [1.417, 8.142, 17.6], [9.878, 2.197, 15.719], [2.228, 5.968, 17.394]]}, "notes_on_the_results": {"known_limit": "Where our DFT code holds a lanthanide's 4f shell in the core, it uses pslibrary's PAW files with an added f projector. That projector was set by agreement with VASP, so a repeat in VASP isn't wholly independent. "}, "run_times": ["melt and quench of 2 cells with the learned potential PET-MAD, 64 runs (167 atoms): 2,082 to 5,155 s each on 4 vCPUs (AMD EPYC, Intel Xeon).", "r²SCAN relaxation in our DFT code, 128 runs (167 atoms): 120 to 1,335 s each on 16 vCPUs (AMD EPYC, Intel Xeon).", "HSE06 single point in our DFT code, 4 runs (167 atoms): 457 to 1,070 s each on 16 vCPUs (AMD EPYC, Intel Xeon)."]}